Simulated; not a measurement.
{"formula": "Rb2As2P", "space_group": "Fmmm", "property": "refractive index and optical absorption", "method": {"name": "r²SCAN+rVV10 by independent particles, moved to HSE06's gap, without excitons, local fields, phonons or spin–orbit coupling", "program": "dft", "known_error": "In our tests on 54 crystals with direct gaps over 1.2 eV, it missed the refractive index measured below the gap by 3% on average, while Abbe numbers were about a quarter too high, and absorption near the edge was often only half the measured."}, "notes": ["Local fields, which are strong in a molecule or a molecular ion, would lower the index most along its bonds, and can halve the birefringence.", "The onsets share the error of HSE06's gap. In our tests on 150 semiconductors to which it gave 1 to 4 eV, HSE06 missed the measured gap by 0.3 eV on average, and was up to about 1 eV too narrow in ionic ones.", "Coordinates of k are in the reciprocal axes of the conventional cell."], "caution": "The crystal's structure or ground state is in some doubt; see the notes after the results.", "structure": {"cell": {"a": 8.911, "b": 9.972, "c": 15.076}, "sites": [["Rb", "8f", 0.25, 0.25, 0.25], ["Rb", "8h", 0, 0.2339, 0], ["As", "16n", 0.2222, 0, 0.4206], ["P", "8i", 0, 0, 0.346]], "relaxed_in": "r²SCAN+rVV10", "starting_structure": "a calculated one from the Open Quantum Materials Database"}, "values": {"refractive_index_at_long_wavelengths": 2.6, "electronic_permittivity": 6.89, "refractive_index_at_589_nm": 2.41, "refractive_index_at_589_nm_by_polarisation": {"along a": 2.59, "along b": 2.02, "along c": 2.61}, "birefringence_at_long_wavelengths": 0.832, "birefringence_at_589_nm": 0.592, "abbe_number": null, "onset_of_direct_absorption_at_1_per_μm_eV": 1.41, "onset_above_band_gap_eV": 0.38, "onset_of_direct_absorption_at_10_per_μm_eV": 1.72, "direct_absorption_at_589_nm_per_μm": 46, "efficiency_of_an_ideal_solar_cell_0.5_μm_thick_by_direct_absorption_percent": 22.9}, "ground_state": {"method": "r²SCAN+rVV10", "program": "dft", "energy_above_hull_meV_per_atom": 19, "magnetic_order": "none"}, "notes_on_the_results": {"notes": ["Every transition is moved up by 0.34 eV, which makes the least direct gap 1.03 eV, as in HSE06. That is also its band gap.", "The transition across r²SCAN+rVV10's least direct gap, at the zone-boundary point k = (0, 1, 0), is weak: its Kane energy 2|p|²/m is 0.07 eV, as a mean over polarisations (0.00 along a, 0.20 along b and 0.00 along c). The first transition at that point whose mean Kane energy is 1 eV or more lies 2.26 eV higher.", "Direct absorption that is under 1 per μm, but can still matter in a thick piece, begins at the least direct gap of 1.03 eV.", "Some polarisation reaches 1 per μm at 1.39 eV, and at 1.68 eV all of them do, a spread of 0.29 eV. By axis, it is first reached at 1.39 eV along a, 1.66 eV along b and 1.68 eV along c.", "Up to 8 eV, the mean ε₂, smoothed by 0.1 eV, has peaks of 12 at 2.0 eV, 6.2 at 3.8 eV and 8.2 at 5.6 eV.", "Light of 589 nm lies above the direct gap, so the index there is the real part of a complex one, which we haven't tested and which can change fast with the wavelength. The mean index doesn't rise from 656 nm to 486, where it is 3.36 and 1.70, so it has no Abbe number.", "The mean indices, the absorption, its onsets and the efficiency are from n and k averaged over the three principal polarisations, whose permittivities are the eigenvalues of the complex tensor. The electronic permittivity is the mean of those eigenvalues in the static limit, and so needn't be the mean index squared. At 589 nm the three polarisations have indices of 2.02, 2.59 and 2.61, and coefficients 4πk/λ of 5.9, 35 and 96 per μm. Where the polarisations differ much, a real film or powder can be far from their mean, depending on its grains' size and orientation. Strong transitions at lower photon energies push at least one polarisation's ε₁ near or below zero there. Local fields and those transitions' lifetimes would move and weaken that resonance, so the values at this wavelength are only rough.", "Sunlight (AM1.5G) offers 46.6 mA/cm² above the band gap of 1.03 eV, of which a film 500 nm thick on a mirror, with no reflection at its front, absorbs 34.0. With only the radiative loss of a perfect absorber with that gap, a film's efficiency would be 22.9%.", "The remaining notes are on the crystal's structure and ground state.", "At its size, the gap in r²SCAN+rVV10 is typically 20 to 40% too narrow, by our tests, and can be under half the real one."]}, "run_times": {"this_property": ["HSE06 single point with band energies (10 atoms, 45 k-points, bands at 6 k-points): 11 s on 16 vCPUs (AMD EPYC).", "r²SCAN+rVV10 single point with independent-particle optics (10 atoms, 96 k-points, 48-point k-mesh for the optics, 111 bands, k·p interpolation between the k-points): 53 s on 4 vCPUs (Intel Xeon).", "r²SCAN+rVV10 single point with independent-particle optics (10 atoms, 96 k-points, 1 k-point for the optics, 17 empty bands): 32 s on 4 vCPUs (Intel Xeon).", "Together these used 8.6 vCPU-minutes."]}}